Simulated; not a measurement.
{"formula": "LiErSe2", "space_group": "R-3m", "property": "surface energy and band edges", "of": {"face": "(0 0 0 1)", "termination": "half a plane of Li, with Se at 1.62 Å beneath it as cut"}, "method": {"name": "r²SCAN on a slab, with HSE06 for the band edges that are marked so", "program": "our DFT code", "known_error": "In our tests on ten faces, ionisation energies were on average 0.4 eV off in HSE06 and 0.8 in r²SCAN, and up to 1.1 and 1.7 too low (MgO), and seven faces' affinities 0.3 and 0.4 eV off on average, and up to 0.9 and 1.2; the surface energy is untested."}, "notes": ["The cut leaves half of one plane on each side, and a face that ends in a whole plane can have very different values.", "The cut breaks 21.4 Li–Se (2.83 Å) bonds per nm², for the two new faces together.", "The band edges leave out the 4f levels of Er, which may really lie in the gap and set the ionisation energy or the affinity.", "The slab is bare and stoichiometric. A learned potential (PET-OMat) chose its cut and starting positions, from which r²SCAN relaxed it, with its middle held. A reconstruction may have been missed.", "The remaining notes are on the crystal's structure and ground state.", "Er is calculated as trivalent, with its 4f electrons held in the core, so their moment and levels are left out. Its PAW file is pslibrary's, regenerated with an added f projector that was set by agreement with VASP.", "The gap in r²SCAN is usually too narrow, but the 4f levels that are left out, above all Pr's and Tb's, can really lie inside a wide gap, and make the real one narrower still."], "caution": "The crystal's structure or ground state is in some doubt; see the notes after the results.", "structure": {"cell": {"a": 4.019, "c": 19.422}, "sites": [["Li", "3a", 0, 0, 0], ["Er", "3b", 0, 0, 0.5], ["Se", "6c", 0, 0, 0.2498]], "relaxed_in": "r²SCAN", "starting_structure": "a calculated one from the Materials Project", "slab": {"atoms": 24, "thickness_A": 19.4, "surface_cell": {"a": 4.02, "b": 6.96, "gamma": 90.0}}}, "values": {"surface_energy_J_per_m2": 0.33, "ionisation_energy_eV": 4.57, "electron_affinity_eV": 2.53, "ionisation_energy_hse06_eV": 4.85, "electron_affinity_hse06_eV": 2.42, "gap_at_face_eV": 2.04, "tensile_surface_stress_averaged_over_directions_N_per_m": -0.4, "outer_atoms_move_out_from_slab_middle_A": {"Li": -0.68}}, "ground_state": {"method": "r²SCAN", "program": "our DFT code", "energy_above_hull_meV_per_atom": 0, "magnetic_order_without_4f_moments": "none"}, "notes_on_the_results": {"notes": ["The remaining notes are on the crystal's structure and ground state.", "Learned potentials relaxed some other structures of this formula and put them higher, and DFT didn't calculate them, so one may still be lower."]}, "run_times": {"this_property": ["The learned potential PET-OMat, first guess at the structure, which DFT may not use (4 atoms): 7 s on 4 vCPUs (AMD EPYC).", "The learned potential PET-OMat, screening and relaxations of candidate slabs, 3 runs (at most 128 atoms): from 18 s (1 face) to 2.0 min (13 faces) on 16 vCPUs, summing to 3.1 min.", "Our DFT code, r²SCAN relaxation in a fixed cell, 6 runs (cell with vacuum): from 14 s (20 atoms, 12 k-points, 4 steps) to 92 s (56 atoms, 4 k-points, 5 steps) on 16 vCPUs (Intel Xeon), summing to 4.0 min.", "Our DFT code, r²SCAN single point, 9 runs: from 9 s (4 atoms, 135 k-points) to 54 s (24 atoms, 15 k-points, cell with vacuum) on 4 vCPUs (Intel Xeon), summing to 4.0 min.", "Our DFT code, r²SCAN single point, 3 runs (cell with vacuum): from 26 s (56 atoms, 4 k-points) to 69 s (80 atoms, 6 k-points) on 16 vCPUs (Intel Xeon), summing to 2.5 min.", "Our DFT code, r²SCAN single point with band energies, 3 runs (cell with vacuum): from 29 s (28 atoms, 15 k-points, bands at 26 k-points) to 2.1 min (80 atoms, 6 k-points, bands at 17 k-points) on 16 vCPUs (Intel Xeon), summing to 3.2 min.", "Our DFT code, r²SCAN single point with band energies (4 atoms, 108 k-points, bands at 1 k-point): 6 s on 4 vCPUs (Intel Xeon).", "Our DFT code, HSE06 single point with band energies (4 atoms, 108 k-points, bands at 3 k-points): 21 s on 16 vCPUs (Intel Xeon).", "Our DFT code, HSE06 single point, 2 runs (6 k-points, cell with vacuum): 1.9 min (16 atoms) and 3.2 min (20 atoms) on 16 vCPUs (Intel Xeon).", "Our DFT code, HSE06 single point (56 atoms, 4 k-points, cell with vacuum): 2.9 h on 32 vCPUs (Intel Xeon).", "Together these used 99 vCPU-hours.", "These runs were for 3 cuts of its faces together."]}}